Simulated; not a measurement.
{"formula": "Na2CaFeO4", "space_group": "I-4", "property": "refractive index and optical absorption", "method": {"name": "r²SCAN+U by independent particles, moved to HSE06's gap, without excitons, local fields, phonons or spin–orbit coupling", "program": "dft", "known_error": "We have no test on magnets, and in our tests on 54 other crystals with direct gaps over 1.2 eV, it missed the refractive index measured below the gap by 3% on average."}, "notes": ["In a magnet one shift for all transitions is crude, and those within an ion's own shell, which colour many such crystals, are missing.", "The onsets share the error of HSE06's gap. In our tests on 44 magnetic insulators of 3d metals, HSE06 missed the measured gap, mostly an edge of absorption, by 0.7 eV on average, and was usually too wide.", "The remaining notes are on the crystal's structure and ground state.", "In our tests on oxides, the gap in r²SCAN with a U missed measured ones by 0.5 eV on average, and was about as often too wide as too narrow.", "r²SCAN+U can choose the wrong magnetic order, or give one to a crystal that really has none."], "structure": {"cell": {"a": 5.579, "c": 6.91}, "sites": [["Na", "2a", 0, 0, 0], ["Na", "2c", 0, 0.5, 0.25], ["Ca", "2b", 0, 0, 0.5], ["Fe", "2d", 0, 0.5, 0.75], ["O", "8g", 0.2109, 0.2855, 0.6573]], "relaxed_in": "r²SCAN+U (U = 2.5 eV on Fe)", "starting_structure": "a calculated one from the Alexandria database"}, "values": {"refractive_index_at_long_wavelengths": 1.89, "electronic_permittivity": 3.59, "refractive_index_at_589_nm": 1.99, "refractive_index_at_589_nm_by_polarisation": {"across c": 2.09, "along c": 1.76}, "birefringence_at_long_wavelengths": 0.261, "birefringence_at_589_nm": 0.324, "abbe_number": 11, "onset_of_direct_absorption_at_1_per_μm_eV": 3.16, "onset_above_band_gap_eV": 0.02, "onset_of_direct_absorption_at_10_per_μm_eV": 3.29, "direct_absorption_at_589_nm_per_μm": 0, "efficiency_of_an_ideal_solar_cell_0.5_μm_thick_by_direct_absorption_percent": 3.0}, "ground_state": {"method": "r²SCAN+U", "program": "dft", "energy_above_hull_meV_per_atom": 91, "magnetic_order": "antiferromagnetic"}, "notes_on_the_results": {"notes": ["Every transition is moved up by 1.24 eV, which makes the least direct gap 3.14 eV, as in HSE06. That is also its band gap.", "The transition across r²SCAN+U's least direct gap is weak: its Kane energy 2|p|²/m is 0.11 eV, as a mean over polarisations (0.16 across c and 0.00 along c). That is summed over the 2 transitions within about 0.03 eV of the lowest. The first transition at that point whose mean Kane energy is 1 eV or more lies 2.13 eV higher.", "Some polarisation reaches 1 per μm at 3.15 eV, and at 3.30 eV all of them do, a spread of 0.15 eV. By axis, it is first reached at 3.15 eV across c and 3.30 eV along c.", "Up to 10 eV, the mean ε₂, smoothed by 0.1 eV, has 6 peaks, of which the lowest in energy and the most prominent are 2.4 at 3.4 eV, 3.9 at 5.3 eV, 3.6 at 6.0 eV and 3.3 at 7.9 eV.", "Sunlight (AM1.5G) offers 1.2 mA/cm² above the band gap of 3.14 eV, of which a film 500 nm thick on a mirror, with no reflection at its front, absorbs 1.2. With only the radiative loss of a perfect absorber with that gap, a film's efficiency would be 3.0%."]}, "run_times": {"this_property": ["HSE06 single point with band energies (32 atoms, 16 k-points, bands at 2 k-points, spin-polarised): 1.9 min on 16 vCPUs (Intel Xeon).", "r²SCAN+U single point with independent-particle optics (32 atoms, 128 k-points, 270 bands, k·p interpolation between the k-points, spin-polarised): 2.9 min on 16 vCPUs (Intel Xeon).", "r²SCAN+U single point with independent-particle optics (32 atoms, 128 k-points, 1 k-point for the optics, 85 empty bands, spin-polarised): 77 s on 16 vCPUs (Intel Xeon).", "Together these used 97 vCPU-minutes."]}}